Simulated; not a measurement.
{"formula": "Ca2ScIrO6", "space_group": "C2/m", "property": "Mössbauer parameters", "of": {"nucleus": "193Ir"}, "method": {"name": "r²SCAN", "program": "dft", "known_error": "These runs use the DFT code's usual PAW data, as the ground state did."}, "notes": ["The hyperfine field rests on the calculated magnetic order, leaves out its orbital and dipolar parts, which can be as large, and isn't given as a value. It has hardly been tested at this nucleus, and may be several times off.", "Spin–orbit coupling is left out, which can move the gradients at and beside Ir. In our tests it moved some heavy elements' by next to nothing, and Bi's in Bi₂Se₃ by over half.", "The gradients are those of the magnetic state, whose order, uneven filling of the orbitals or slight distortion can give a site a gradient or an asymmetry that the structure's symmetry forbids.", "The gradient at Ir depends on how its open d shell is filled, which spin–orbit coupling, left out here, can change. In our tests on four salts of Fe with nearly degenerate d orbitals, the splittings were mostly 1.6 to 3 times too large.", "The remaining notes are on the crystal's structure and ground state.", "Without a U, r²SCAN can turn an insulating oxide or halide with moments into a metal.", "The magnetic orders were compared without spin–orbit coupling, which is strong on Ir, and can change which is lowest.", "r²SCAN can give a metal moments that are too large, or that the real one lacks, and can choose the wrong order."], "caution": "The crystal's structure or ground state is in some doubt; see the notes after the results.", "values": {"sites": {"Ir": {"isomer_shift_mm_per_s": -0.06, "quadrupole_splitting_mm_per_s": 1.42, "Vzz_1e21_V_per_m2": 9.18, "asymmetry": 0.12, "Vzz_axis": "towards a neighbouring O", "contact_hyperfine_field_T": null}}}, "structure": {"cell": {"a": 9.492, "b": 5.552, "c": 5.561, "beta": 125.12}, "sites": [["Ca", "4i", 0.2477, 0, 0.7283], ["Sc", "2a", 0, 0, 0], ["Ir", "2d", 0, 0.5, 0.5], ["O", "4i", 0.2602, 0, 0.1605], ["O", "8j", 0.0555, 0.2547, 0.3129]], "relaxed_in": "r²SCAN", "starting_structure": "a calculated one, made by putting other elements into a structure from the Materials Project or the Crystallography Open Database and relaxing it with the learned potential PET-OMat"}, "ground_state": {"method": "r²SCAN", "program": "dft", "energy_above_hull_meV_per_atom": 21, "magnetic_order": "ferromagnetic"}, "notes_on_the_results": {"notes": ["The parameters are for atoms at rest. Velocities are for the γ ray of 73 keV. The splitting has the sign of eQVzz, for the ground level's tabulated quadrupole moment Q of +751 mb (Stone, IAEA, INDC(NDS)-0833, 2021).", "At Ir, a coarser mesh of k-points changes the quadrupole splitting by 0.08 mm/s.", "At Ir the calculation gives a contact hyperfine field of −58.1 T, counted as positive along the crystal's net spin moment.", "By Löwdin's projections in the DFT code, Ir's d orbitals hold 6.75 electrons, and dxy + dx²−y² − (dxz + dyz)/2 − dz² is +0.15, with z along the axis of Vzz. These counts move charge from anions to cations, so they compare only between sites with like neighbours, and to about 0.03 electron. A positive imbalance makes Vzz more positive, but uneven p orbitals, which aren't counted, often outweigh it.", "The isomer shift is against Ir metal, from the density at the nucleus by a straight line that is fitted to the measured shifts of 7 sites. So few sites make the known error itself unsure, and five of them are complex ions, which we calculated in salts of our own choice.", "The remaining notes are on the crystal's structure and ground state.", "The crystal lies 21 meV per atom above another structure of this formula, one from Alexandria in space group P2_1/c.", "By the formula's charges, its Ir has four 5d electrons, and in an octahedron spin–orbit coupling usually leaves such an ion with no moment (J = 0). So the real crystal may well have no moments on Ir, and no order of them. In our tests K₂OsBr₆ and Ba₂YIrO₆ kept their moments even with the coupling, though both are really non-magnetic (Warzanowski et al., doi:10.1103/PhysRevB.108.125120, 2023; and Hammerath et al., arXiv:1707.06027, 2017)."]}, "run_times": {"this_property": ["r²SCAN single point with electric field gradients (10 atoms, 15×15×15 k-mesh, spin-polarised): 1.9 min on 16 vCPUs (Intel Xeon).", "r²SCAN single point with electric field gradients on a coarser k-mesh as a check (10 atoms, 1,536 k-points, spin-polarised): 73 s on 16 vCPUs (Intel Xeon).", "r²SCAN single point (10 atoms, 840 k-points, spin-polarised): 39 s on 16 vCPUs (AMD EPYC).", "Together these used 60 vCPU-minutes."]}}